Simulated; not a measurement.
{"formula": "Ba3SrZn2", "space_group": "P4mm", "property": "relaxed structure and formation energy", "method": {"name": "r²SCAN+rVV10", "program": "dft", "known_error": "On layered crystals in our tests, it missed measured formation enthalpies by 0.08 eV per atom and volumes by 1.9% on average. Its competing phases and elements may have used any of our builds. Put on one zero, their energies agreed within 0.13 meV per atom in nine of ten, but about one magnetic run in fifty ended in another state."}, "notes": ["A learned potential took the relaxation's first steps, and DFT finished it. No distortion of lower symmetry was looked for, except any that an order of spins or orbitals brings, so the crystal may be unstable against one.", "The hull is built from a list of measured and predicted phases of these elements, in the same method. Most of those were relaxed by a learned potential and then loosely by DFT, which in a few left the potential's cell as it was.", "The states at the Fermi level are averaged over about 0.1 eV.", "A label such as Ba1 counts that element's sites, in the structure's order.", "Our list of phases has no other structure of this formula, so none was compared."], "caution": "Some of these results are doubtful; see the notes after them.", "structure": {"cell": {"a": 4.066, "c": 14.908}, "sites": [["Ba", "1a", 0, 0, 0], ["Ba", "1a", 0, 0, 0.256], ["Ba", "1b", 0.5, 0.5, 0.5094], ["Sr", "1b", 0.5, 0.5, 0.7606], ["Zn", "1a", 0, 0, 0.6419], ["Zn", "1b", 0.5, 0.5, 0.1293]], "relaxed_in": "r²SCAN+rVV10", "before_relaxation": {"source": "a calculated one from the Open Quantum Materials Database", "space_group": "P4mm", "cell": {"a": 4.108, "c": 14.687}, "sites": [["Ba", "1a", 0, 0, 0], ["Ba", "1a", 0, 0, 0.2639], ["Ba", "1b", 0.5, 0.5, 0.5057], ["Sr", "1b", 0.5, 0.5, 0.764], ["Zn", "1a", 0, 0, 0.6409], ["Zn", "1b", 0.5, 0.5, 0.1342]]}}, "values": {"formation_energy_eV_per_atom": -0.136, "energy_above_hull_meV_per_atom": 3, "cohesive_energy_eV_per_atom": 2.13, "band_gap_eV": 0.0, "states_at_fermi_level_per_eV_per_atom": 0.89, "unenhanced_sommerfeld_coefficient_mJ_per_K2_per_mol_of_atoms": 2.09, "density_g_per_cm3": 4.25, "volume_Å3_per_atom": 41.07, "magnetic_order": "antiferromagnetic", "kind_of_order_is_decided_in_this_method": false, "net_moment_μB_per_formula_unit": 0.0, "dimensions_of_bonding": 2, "is_polar": true, "nearest_neighbours_Å": {"Sr–Zn": 3.38, "Ba–Zn": 3.44}, "neighbours": {"Ba1": "4 Zn at 3.46 Å and 5 Ba (1 at 3.82 and 4 at 4.07 Å)", "Ba2": "4 Zn at 3.44 Å and 5 Ba (1 at 3.82 and 4 at 4.07 Å)", "Ba3": "4 Zn at 3.49 Å, 1 Sr at 3.74 Å and 4 Ba at 4.07 Å", "Sr": "4 Zn at 3.38 Å, 1 Ba at 3.74 Å and 4 Sr at 4.07 Å", "Zn1": "4 Sr at 3.38 Å and 4 Ba at 3.49 Å", "Zn2": "8 Ba (4 at 3.44 and 4 at 3.46 Å) [cube]"}, "lowest_mixture_of_other_formulas": [{"formula": "Ba2Zn", "space_group": "I4/mmm", "share_of_atoms": 0.743, "formation_energy_eV_per_atom": -0.144, "structure_is_from": "the Materials Project"}, {"formula": "SrZn", "space_group": "Pnma", "share_of_atoms": 0.171, "formation_energy_eV_per_atom": -0.184, "structure_is_from": "the Materials Project"}, {"formula": "BaSr17", "space_group": "C2/m", "share_of_atoms": 0.086, "formation_energy_eV_per_atom": -0.011, "structure_is_by_analogy": true}], "energy_above_that_mixture_meV_per_atom": 3}, "notes_on_the_results": {"notes": ["The strongest bonds, judged by their lengths, form layers, and the shortest contact between those is Ba–Sr at 4.58 Å.", "The formation energy is relative to bcc Ba, fcc Sr (ferromagnetic in r²SCAN+rVV10, unlike the real metal; the moments lower that metal by about 8 meV per Sr atom) and hcp Zn.", "The relaxed crystal is itself among the listed phases, one from OQMD.", "The magnetic order is undecided, since the lowest states are too close to rank with confidence. Only some starts reach its moments, and DFT often gives such a metal moments that the real one lacks, so this one's may not be real."]}, "run_times": {"relaxation_and_ground_state": ["The learned potential PET-MAD, first guess at the structure, which DFT may not use (6 atoms): 18 s on 4 vCPUs (AMD EPYC).", "r²SCAN+rVV10 single point, 8 runs: from 12 s (6 atoms, 144 k-points, light settings) to 76 s (12 atoms, 72 k-points, spin-polarised, light settings) on 4 vCPUs (AMD EPYC), summing to 4.9 min.", "r²SCAN+rVV10 single point, 2 runs (12 atoms, 72 k-points, spin-polarised, light settings): 12 to 35 s each on 16 vCPUs (AMD EPYC).", "r²SCAN+rVV10 relaxation, 7 runs: from 12 s (6 atoms, 243 k-points, 5 steps) to 87 s (6 atoms, 392 k-points, spin-polarised, 5 steps) on 16 vCPUs (AMD EPYC), summing to 6.5 min.", "r²SCAN+rVV10 single point with band energies (12 atoms, 196 k-points, bands at 70 k-points, spin-polarised): 59 s on 16 vCPUs (AMD EPYC).", "Together these used 2.6 vCPU-hours."]}}